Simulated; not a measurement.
{"formula": "YMg2Au2Zn2", "space_group": "R-3m", "property": "orbital make-up of the electronic states", "method": {"name": "r²SCAN, with Löwdin's projections of the states", "program": "our DFT code", "known_error": "In our tests on 61 crystals, our DFT code and VASP agreed within 0.05 eV on a centre and 1 point on a share nine times in ten, but another choice of orbitals often changes a share by 10 to 60% of itself, and typically moves a centre by 0.1 eV, or by 0.3 for an early metal's d and 0.7 for a metal's p."}, "notes": ["Our DFT code projects the states on free atoms' orbitals, made orthogonal by Löwdin's method, and our own script averages over energy, so counts and shares are approximate.", "A shell's centre is the mean energy of the middle 80% of its filled states, over all its element's atoms, and its marks are the means around their 10% and 90% points. Its count includes its share of the bonds, so a formally empty shell has one too.", "In our tests against measurement (in arXiv:1505.05245 and arXiv:2007.11150), r²SCAN put the d states of Zn and Cd 1.6 to 3.2 eV too high.", "Energies are from the Fermi level, and states are counted down to −12 eV, or −17 for Y 4d and Zn 3d. A shell may have gaps between its marks, so its centre is a mean and needn't be a level. Weight in a distant band can pull a mark far out, and the centre too.", "Densities of states are of both spins, and are converged to about 5%, except beside narrow peaks and in dips. Those at the Fermi level are averaged over about 0.1 eV, so beside a steep edge they take in its tail.", "The d shell of Y is wide enough to take in part of the neighbours' states, so its weight in the filled states and at the Fermi level can be too high.", "These states are calculated without spin–orbit coupling, which would split Au 5d."], "caution": "Some of these results are doubtful; see the notes after them.", "values": {"filled_shells": {"Y 4d": {"electrons_per_atom": 2.5, "centre_eV": -2.33, "lower_mark_eV": -6.2, "upper_mark_eV": -0.3}, "Au 5d": {"electrons_per_atom": 9.7, "centre_eV": -5.17, "lower_mark_eV": -6.3, "upper_mark_eV": -4.5}, "Zn 3d": {"electrons_per_atom": 10.0, "centre_eV": -7.48, "lower_mark_eV": -7.7, "upper_mark_eV": -6.7}}, "states_at_the_fermi_level_per_eV_per_atom": 0.45, "mean_states_per_eV_per_atom_in_ranges_from_the_fermi_level": {"−1.5 to 0 eV": 0.4, "−0.3 to 0 eV": 0.42, "0 to 0.3 eV": 0.51, "0 to 1.5 eV": 0.39}, "shares_at_the_fermi_level_percent": {"Y 4d": 33, "Au 5d": 3, "Zn 3d": 1, "the rest": 64}, "states_at_the_fermi_level_per_eV_per_atom_of_its_element": {"Y 4d": 1.03, "Au 5d": 0.049, "Zn 3d": 0.008}}, "structure": {"cell": {"a": 4.491, "c": 23.519}, "sites": [["Y", "3a", 0, 0, 0], ["Mg", "6c", 0, 0, 0.1335], ["Au", "6c", 0, 0, 0.2528], ["Zn", "6c", 0, 0, 0.408]], "relaxed_in": "r²SCAN", "starting_structure": "a calculated one from the Alexandria database"}, "ground_state": {"method": "r²SCAN", "program": "our DFT code", "energy_above_hull_meV_per_atom": 40, "magnetic_order": "none"}, "notes_on_the_results": {"notes": ["Within 1.5 eV of the Fermi level the density of states, per eV and atom and averaged over about 0.1 eV, is highest (0.52) at +0.15 eV. It stays above half of that from −2.12 to +1.48 eV, which reaches beyond those 1.5 eV. Within 1.5 eV of the Fermi level it is lowest (0.26) at the upper end of that range.", "The rest of the states lies in shells that aren't named, such as most elements' outer s, or in no orbital, as between the atoms. At the Fermi level it is so large that the named shells are a poor description. Most metals' empty p shells aren't projected on, so their neighbours' counts and shares take in part of that weight."]}, "run_times": {"this_property": ["Our DFT code, r²SCAN single point with density of states (7 atoms, 9×9×9 k-mesh, 17×17×17 k-mesh for the density of states): 21 s on 16 vCPUs (AMD EPYC)."]}}